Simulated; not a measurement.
{"film": "amorphous In–Ga–Zn oxide (In:Ga:Zn = 5:1:6)", "defect": "none", "method": "Plane-wave PAW DFT in VASP 6.6.1, with the potentials In_d, Ga_d_GW, Zn, O and H, at 450 eV, in a periodic amorphous cell of about 72 metal atoms, made self-consistent at the one k-point (¼, ¼, ¼). Each run begins with a rough one in PBEsol, which in a charged cell gives a BRMIX warning, as it starts from neutral atoms. Every run is a single point at a structure that r²SCAN relaxed in our DFT code, in a cell that a learned potential had quenched. The O K edge is the absorption of X-rays by one O's 1s electron, in the dipole approximation, as the mean of three polarisations. The cell is made self-consistent, without spin, with a whole 1s electron or half of one taken from that O and from the cell, in the meta-GGA r²SCAN or LAK. With that density held, the empty levels are found at four special k-points. A line's energy is its level, plus the cost in total energy of the whole hole in the same functional, plus one constant for each method, which puts crystalline ZnO's highest peak at 537.6 eV, the median of seven published spectra, which span 1.1 eV. Lines are Gaussians, 1 eV wide at half height, and there are no vibrations or excitations of a second electron. Everything is for 528 to 548 eV. The edge is where the cross-section first reaches 0.25 Mb, the mean energy is weighted by it, and a peak is a maximum that stands out by 3% of the highest. An initial-state shift is the depth of r²SCAN's 1s level with no hole, less the mean in the perfect cell. The O were drawn at random. In, Ga and Zn count as bonded to O within 2.65, 2.35 and 2.5 Å, and to H within 2.45, 2.2 and 2.25, and H to O within 1.3.", "film's_making": "The film is modelled by 7 cubic, periodic and stoichiometric cells of 162 atoms, with no surface and no hydrogen of their own. A learned potential cooled each from a melt, at 10 K/ps from 1,900 to 700 K, at no pressure. 1 more of this film's cells was dropped for beginning to crystallise. r²SCAN relaxed the cells to zero pressure, though a cube keeps a shear stress of about 1 GPa, and aged them: it put a vacancy (neutral, and +2) or a proton at each O, or a hydride beside each metal atom, relaxed, undid that and relaxed again, and kept any form that was over 0.04 eV lower with no O–O or metal–metal bond. A wider search can still find lower ones. A sputtered or ALD film isn't made so, and its structure may differ.", "known_errors": "At three sites in r²SCAN with a whole hole, a 3×3×3 mesh in place of the four k-points changed the cross-section by 1% on average, and moved the edge and peaks by at most 0.1 eV, though a faint peak can come or go. No larger cell was tried, and no second code has repeated a spectrum.", "lab_check": "Six measured peaks of crystalline β-Ga₂O₃, In₂O₃ and Mg(OH)₂ were compared with our nearest ones. On the scale that we had fixed beforehand, from the highest peaks of ZnO and MgO, r²SCAN's with a whole hole were 1.0 eV off on average, or 30% of the peaks' spacing, which misses our bar of 15%. That matched different peaks of MgO, so after seeing the spectra we set the scale here on ZnO alone. On it the miss is 0.5 eV (15%) with a whole hole in either functional, which is no fresh test. Half a hole does as well on the oxides, but gives no separate first peak in the hydroxide. The heights weren't checked, and we found no measured spectrum of a film like these or of a defect.", "series": "O K edges: perfect cells of amorphous In–Ga–Zn oxide (In:Ga:Zn = 5:1:6)", "cell": {"name": "cell 7", "atoms": "In30 Ga6 Zn36 O90", "side_Å": 12.73, "film's_density_g/cm³": 6.14}, "atoms": [{"O": "atom 152", "neighbours_(and_how_many_O_each_metal_has)": "Zn at 2.01 Å (4 O), Zn at 2.03 Å (4 O), In at 2.04 Å (5 O), In at 2.18 Å (6 O)", "initial-state_shift_in_r²SCAN_eV": 0.08, "cross-section_in_Mb_at_every_0.5_eV_from_528_eV": {"r²SCAN, whole hole": "0.00 0.00 0.00 0.00 0.00 0.01 0.05 0.15 0.35 0.53 0.69 0.91 0.99 0.94 0.92 0.81 0.71 0.72 0.65 0.56 0.59 0.65 0.68 0.68 0.61 0.50 0.44 0.46 0.48 0.45 0.41 0.38 0.36 0.33 0.31 0.30 0.31 0.34 0.35 0.36 0.37"}, "peaks_in_eV_(and_Mb)": {"r²SCAN, whole hole": "533.9 (0.99), 539.0 (0.68), 541.9 (0.48)", "r²SCAN, half a hole": "533.8 (1.04), 536.0 (0.96), 539.1 (0.88), 541.7 (0.60)", "LAK, whole hole": "533.8 (0.99), 539.2 (0.65), 541.9 (0.47)"}, "edge_eV": {"r²SCAN, whole hole": 531.78, "r²SCAN, half a hole": 531.62, "LAK, whole hole": 531.71}, "mean_energy_eV": {"r²SCAN, whole hole": 538.48, "r²SCAN, half a hole": 538.64, "LAK, whole hole": 538.43}}, {"O": "atom 119", "neighbours_(and_how_many_O_each_metal_has)": "Ga at 1.87 Å (4 O), In at 2.13 Å (6 O), In at 2.35 Å (6 O), In at 2.43 Å (5 O)", "initial-state_shift_in_r²SCAN_eV": 0.07, "cross-section_in_Mb_at_every_0.5_eV_from_528_eV": {"r²SCAN, whole hole": "0.00 0.00 0.00 0.00 0.00 0.02 0.07 0.20 0.47 0.74 0.83 0.86 0.74 0.58 0.61 0.67 0.65 0.64 0.73 0.88 0.92 0.83 0.78 0.76 0.73 0.66 0.57 0.47 0.36 0.29 0.26 0.26 0.25 0.22 0.22 0.24 0.27 0.34 0.39 0.43 0.44"}, "peaks_in_eV_(and_Mb)": {"r²SCAN, whole hole": "533.4 (0.87), 535.5 (0.68), 537.8 (0.93)", "r²SCAN, half a hole": "533.2 (0.95), 535.3 (0.69), 537.6 (1.03), 539.5 (1.05)", "LAK, whole hole": "533.4 (0.83), 535.5 (0.67), 537.8 (0.87)"}, "edge_eV": {"r²SCAN, whole hole": 531.61, "r²SCAN, half a hole": 531.45, "LAK, whole hole": 531.53}, "mean_energy_eV": {"r²SCAN, whole hole": 538.37, "r²SCAN, half a hole": 538.57, "LAK, whole hole": 538.37}}, {"O": "atom 74", "neighbours_(and_how_many_O_each_metal_has)": "Zn at 2.01 Å (5 O), Zn at 2.02 Å (4 O), Zn at 2.12 Å (4 O), In at 2.21 Å (5 O)", "initial-state_shift_in_r²SCAN_eV": -0.08, "cross-section_in_Mb_at_every_0.5_eV_from_528_eV": {"r²SCAN, whole hole": "0.00 0.00 0.00 0.00 0.01 0.03 0.10 0.25 0.47 0.66 0.80 0.95 0.99 0.79 0.68 0.70 0.76 0.76 0.74 0.76 0.75 0.70 0.62 0.59 0.57 0.52 0.50 0.46 0.37 0.31 0.30 0.30 0.27 0.30 0.34 0.34 0.33 0.34 0.39 0.45 0.45"}, "peaks_in_eV_(and_Mb)": {"r²SCAN, whole hole": "533.8 (1.01), 536.2 (0.77)", "r²SCAN, half a hole": "533.7 (0.96), 537.8 (0.92)", "LAK, whole hole": "533.7 (0.95), 536.2 (0.76)"}, "edge_eV": {"r²SCAN, whole hole": 531.49, "r²SCAN, half a hole": 531.21, "LAK, whole hole": 531.39}, "mean_energy_eV": {"r²SCAN, whole hole": 538.32, "r²SCAN, half a hole": 538.44, "LAK, whole hole": 538.29}}, {"O": "atom 125", "neighbours_(and_how_many_O_each_metal_has)": "Zn at 1.90 Å (4 O), In at 2.13 Å (6 O), In at 2.17 Å (6 O), In at 2.40 Å (6 O)", "initial-state_shift_in_r²SCAN_eV": -0.25, "cross-section_in_Mb_at_every_0.5_eV_from_528_eV": {"r²SCAN, whole hole": "0.00 0.00 0.00 0.00 0.01 0.02 0.07 0.15 0.29 0.48 0.71 0.90 1.04 0.96 0.73 0.67 0.68 0.71 0.75 0.81 0.82 0.83 0.83 0.78 0.66 0.53 0.45 0.42 0.38 0.32 0.30 0.27 0.23 0.25 0.31 0.32 0.29 0.28 0.30 0.31 0.32"}, "peaks_in_eV_(and_Mb)": {"r²SCAN, whole hole": "534.1 (1.04), 538.7 (0.83), 545.2 (0.33)", "r²SCAN, half a hole": "534.0 (1.02), 538.9 (1.07), 544.8 (0.38)", "LAK, whole hole": "534.1 (1.00), 538.6 (0.79), 545.3 (0.32)"}, "edge_eV": {"r²SCAN, whole hole": 531.88, "r²SCAN, half a hole": 531.71, "LAK, whole hole": 531.85}, "mean_energy_eV": {"r²SCAN, whole hole": 538.27, "r²SCAN, half a hole": 538.49, "LAK, whole hole": 538.25}}, {"O": "atom 129", "neighbours_(and_how_many_O_each_metal_has)": "Zn at 1.94 Å (4 O), Zn at 2.08 Å (5 O), In at 2.12 Å (6 O)", "initial-state_shift_in_r²SCAN_eV": -0.41, "cross-section_in_Mb_at_every_0.5_eV_from_528_eV": {"r²SCAN, whole hole": "0.00 0.00 0.00 0.00 0.02 0.06 0.13 0.24 0.40 0.70 1.01 1.20 1.12 0.90 0.74 0.55 0.46 0.54 0.64 0.68 0.65 0.60 0.57 0.61 0.60 0.51 0.44 0.41 0.39 0.35 0.32 0.32 0.36 0.38 0.38 0.36 0.36 0.39 0.40 0.37 0.33"}, "peaks_in_eV_(and_Mb)": {"r²SCAN, whole hole": "533.6 (1.21), 537.4 (0.68), 539.7 (0.62), 546.8 (0.40)", "r²SCAN, half a hole": "533.7 (1.25), 537.2 (0.82), 539.4 (0.79), 544.1 (0.45), 546.5 (0.46)", "LAK, whole hole": "533.6 (1.20), 537.4 (0.66), 539.7 (0.60), 546.9 (0.40)"}, "edge_eV": {"r²SCAN, whole hole": 531.56, "r²SCAN, half a hole": 531.4, "LAK, whole hole": 531.52}, "mean_energy_eV": {"r²SCAN, whole hole": 538.27, "r²SCAN, half a hole": 538.35, "LAK, whole hole": 538.24}}, {"O": "atom 159", "neighbours_(and_how_many_O_each_metal_has)": "Ga at 1.85 Å (4 O), Zn at 1.94 Å (4 O), In at 2.14 Å (6 O)", "initial-state_shift_in_r²SCAN_eV": -0.1, "cross-section_in_Mb_at_every_0.5_eV_from_528_eV": {"r²SCAN, whole hole": "0.00 0.00 0.00 0.00 0.00 0.01 0.04 0.11 0.21 0.36 0.59 0.91 1.11 1.06 0.87 0.72 0.71 0.78 0.89 0.93 0.89 0.76 0.62 0.52 0.45 0.40 0.40 0.41 0.40 0.40 0.40 0.40 0.39 0.38 0.37 0.35 0.33 0.33 0.32 0.34 0.34"}, "peaks_in_eV_(and_Mb)": {"r²SCAN, whole hole": "534.1 (1.12), 537.5 (0.93)", "r²SCAN, half a hole": "534.3 (1.03), 537.8 (1.16)", "LAK, whole hole": "534.0 (1.08), 537.5 (0.89)"}, "edge_eV": {"r²SCAN, whole hole": 532.16, "r²SCAN, half a hole": 532.13, "LAK, whole hole": 532.12}, "mean_energy_eV": {"r²SCAN, whole hole": 538.51, "r²SCAN, half a hole": 538.8, "LAK, whole hole": 538.47}}, {"O": "atom 151", "neighbours_(and_how_many_O_each_metal_has)": "Zn at 1.98 Å (5 O), Zn at 2.03 Å (4 O), In at 2.18 Å (6 O), In at 2.25 Å (6 O)", "initial-state_shift_in_r²SCAN_eV": -0.02, "cross-section_in_Mb_at_every_0.5_eV_from_528_eV": {"r²SCAN, whole hole": "0.00 0.00 0.00 0.00 0.00 0.02 0.06 0.17 0.34 0.55 0.77 0.94 1.10 1.15 0.85 0.57 0.47 0.47 0.52 0.65 0.82 0.88 0.82 0.76 0.69 0.55 0.44 0.42 0.41 0.42 0.45 0.47 0.47 0.45 0.42 0.37 0.30 0.29 0.32 0.34 0.32"}, "peaks_in_eV_(and_Mb)": {"r²SCAN, whole hole": "534.3 (1.17), 538.4 (0.88), 543.7 (0.47)", "r²SCAN, half a hole": "534.3 (1.28), 539.5 (0.99), 543.9 (0.58)", "LAK, whole hole": "534.2 (1.15), 538.4 (0.82), 543.9 (0.47)"}, "edge_eV": {"r²SCAN, whole hole": 531.76, "r²SCAN, half a hole": 531.56, "LAK, whole hole": 531.7}, "mean_energy_eV": {"r²SCAN, whole hole": 538.57, "r²SCAN, half a hole": 538.75, "LAK, whole hole": 538.56}}, {"O": "atom 124", "neighbours_(and_how_many_O_each_metal_has)": "In at 2.08 Å (5 O), In at 2.21 Å (5 O), Zn at 2.22 Å (6 O), In at 2.40 Å (5 O)", "initial-state_shift_in_r²SCAN_eV": 0.02, "cross-section_in_Mb_at_every_0.5_eV_from_528_eV": {"r²SCAN, whole hole": "0.00 0.00 0.00 0.00 0.03 0.10 0.21 0.39 0.73 1.09 1.09 0.81 0.62 0.62 0.65 0.57 0.48 0.57 0.75 0.83 0.81 0.76 0.71 0.63 0.52 0.41 0.37 0.33 0.31 0.29 0.29 0.28 0.26 0.25 0.27 0.30 0.33 0.36 0.38 0.38 0.38"}, "peaks_in_eV_(and_Mb)": {"r²SCAN, whole hole": "532.7 (1.15), 534.9 (0.65), 537.5 (0.83)", "r²SCAN, half a hole": "532.8 (1.28), 534.8 (0.77), 537.9 (0.99)", "LAK, whole hole": "532.7 (1.12), 534.8 (0.64), 537.4 (0.81)"}, "edge_eV": {"r²SCAN, whole hole": 531.16, "r²SCAN, half a hole": 530.97, "LAK, whole hole": 531.16}, "mean_energy_eV": {"r²SCAN, whole hole": 537.92, "r²SCAN, half a hole": 537.95, "LAK, whole hole": 537.9}}], "mean_spectrum_of_those_atoms": {"cross-section_in_Mb_at_every_0.5_eV_from_528_eV": {"r²SCAN, whole hole": "0.00 0.00 0.00 0.00 0.01 0.03 0.09 0.21 0.41 0.64 0.81 0.94 0.96 0.87 0.76 0.66 0.62 0.65 0.71 0.76 0.78 0.75 0.70 0.67 0.60 0.51 0.45 0.42 0.39 0.35 0.34 0.34 0.32 0.32 0.33 0.32 0.32 0.33 0.36 0.37 0.37", "r²SCAN, half a hole": "0.00 0.00 0.00 0.01 0.03 0.08 0.15 0.27 0.43 0.62 0.83 0.95 0.97 0.93 0.83 0.74 0.73 0.77 0.84 0.91 0.93 0.92 0.91 0.88 0.77 0.66 0.60 0.54 0.48 0.45 0.42 0.40 0.39 0.40 0.38 0.36 0.37 0.39 0.41 0.41 0.40", "LAK, whole hole": "0.00 0.00 0.00 0.00 0.01 0.04 0.10 0.23 0.43 0.64 0.80 0.93 0.94 0.84 0.73 0.64 0.60 0.63 0.69 0.73 0.74 0.72 0.67 0.64 0.58 0.50 0.44 0.41 0.38 0.34 0.33 0.33 0.32 0.31 0.32 0.32 0.31 0.33 0.35 0.37 0.36"}, "peaks_in_eV_(and_Mb)": {"r²SCAN, whole hole": "533.8 (0.97), 537.9 (0.78)", "r²SCAN, half a hole": "533.8 (0.97), 537.9 (0.94)", "LAK, whole hole": "533.7 (0.95), 537.9 (0.74)"}, "edge_eV": {"r²SCAN, whole hole": 531.63, "r²SCAN, half a hole": 531.44, "LAK, whole hole": 531.57}, "mean_energy_eV": {"r²SCAN, whole hole": 538.34, "r²SCAN, half a hole": 538.5, "LAK, whole hole": 538.32}}, "run_times": ["r²SCAN ground state, with core levels and field gradients, in VASP (162 atoms): 623 s on 16 vCPUs (Intel Xeon).", "r²SCAN single point with a core hole, and its absorption at that density, in VASP, 8 runs (162 atoms): 1,298 to 2,774 s each on 16 vCPUs (AMD EPYC).", "r²SCAN single point with half a core hole, and its absorption at that density, in VASP, 8 runs (162 atoms): 1,325 to 3,470 s each on 16 vCPUs (AMD EPYC, Intel Xeon).", "LAK single point with a core hole, and its absorption at that density, in VASP, 8 runs (162 atoms): 1,694 to 2,682 s each on 16 vCPUs (AMD EPYC, Intel Xeon).", "LAK ground state, with core levels and field gradients, in VASP (162 atoms): 744 s on 16 vCPUs (AMD EPYC)."]}